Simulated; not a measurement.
{"formula": "Nb3SIBr6", "space_group": "P3m1", "property": "refractive index and optical absorption", "method": {"name": "r²SCAN+rVV10 by independent particles, moved to HSE06's gap, without excitons, local fields, phonons or spin–orbit coupling", "program": "dft", "known_error": "In our tests on 54 crystals with direct gaps over 1.2 eV, it missed the refractive index measured below the gap by 3% on average, while Abbe numbers were about a quarter too high, and absorption near the edge was often only half the measured."}, "notes": ["Local fields would lower the index and the absorption most for light polarised perpendicular to its layers. In our tests on four layered semiconductors, that index less the one within the layers was 0.2 to 0.6 too high, so a large birefringence may be half the real one, and a small one many times too small or of the wrong sign. If p, d or f levels of I form a band edge, spin–orbit coupling mixes them, which can brighten a weak or forbidden transition, though not one that parity forbids.", "The onsets share the error of HSE06's gap. We have no test on such crystals, and in our tests on other compounds of early transition metals HSE06 was usually wider than the measured gap, mostly an edge of absorption, by 0.4 to 1.0 eV."], "caution": "Some of these results are doubtful; see the notes after them.", "structure": {"cell": {"a": 7.209, "c": 6.353}, "sites": [["Nb", "3d", 0.133, 0.867, 0], ["S", "1a", 0, 0, 0.2734], ["I", "1b", "1/3", "2/3", 0.7482], ["Br", "3d", 0.5016, 0.4984, 0.2224], ["Br", "3d", 0.8325, 0.1675, 0.735]], "relaxed_in": "r²SCAN+rVV10", "starting_structure": "a calculated one, made by putting other elements into a structure from the Materials Project or the Crystallography Open Database and relaxing it with the learned potential PET-OMat"}, "values": {"refractive_index_at_long_wavelengths": 2.67, "electronic_permittivity": 7.14, "refractive_index_at_589_nm": 2.9, "refractive_index_at_589_nm_by_polarisation": {"across c": 2.42, "along c": 3.69}, "birefringence_at_long_wavelengths": 0.341, "birefringence_at_589_nm": 1.266, "abbe_number": null, "onset_of_direct_absorption_at_1_per_μm_eV": 1.59, "onset_above_band_gap_eV": 0.0, "onset_of_direct_absorption_at_10_per_μm_eV": 1.85, "direct_absorption_at_589_nm_per_μm": 9.0, "efficiency_of_an_ideal_solar_cell_0.5_μm_thick_by_direct_absorption_percent": 30.5}, "ground_state": {"method": "r²SCAN+rVV10", "program": "dft", "energy_above_hull_meV_per_atom": 3, "magnetic_order": "none"}, "notes_on_the_results": {"notes": ["Every transition is moved up by 0.65 eV, which makes the least direct gap 1.59 eV, as in HSE06. That is also its band gap, to within 0.02 eV.", "The transition across r²SCAN+rVV10's least direct gap, at M, is weak: its Kane energy 2|p|²/m is 0.07 eV, as a mean over polarisations (0.10 across c and 0.00 along c). The first transition at that point whose mean Kane energy is 1 eV or more lies 2.12 eV higher.", "The polarisations' onsets lie close together: their spread, from where one reaches 1 per μm to where all do, is 0.05 eV.", "Up to 9 eV, the mean ε₂, smoothed by 0.1 eV, has 5 peaks, of which the lowest in energy and the most prominent are 2.9 at 1.9 eV, 3.7 at 3.1 eV, 7.8 at 4.4 eV and 7.1 at 7.0 eV.", "Light of 589 nm lies above the direct gap, so the index there is the real part of a complex one, which we haven't tested and which can change fast with the wavelength. The mean index rises by 0.0069 from 656 to 486 nm, for an Abbe number of 273.2, which doesn't count, since the crystal absorbs at or near those wavelengths.", "Sunlight (AM1.5G) offers 26.0 mA/cm² above the band gap of 1.58 eV, of which a film 500 nm thick on a mirror, with no reflection at its front, absorbs 25.7. With only the radiative loss of a perfect absorber with that gap, a film's efficiency would be 30.5%.", "The remaining notes are on the crystal's structure and ground state.", "At its size, the gap in r²SCAN+rVV10 is typically 20 to 40% too narrow, by our tests, and can be under half the real one."]}, "run_times": {"this_property": ["HSE06 single point with band energies (11 atoms, 80 k-points, bands at 6 k-points): 41 s on 16 vCPUs (AMD EPYC).", "r²SCAN+rVV10 single point with independent-particle optics (11 atoms, 150 k-points, 119 bands, k·p interpolation between the k-points): 50 s on 4 vCPUs (AMD EPYC).", "r²SCAN+rVV10 single point with independent-particle optics (11 atoms, 150 k-points, 1 k-point for the optics, 33 empty bands): 34 s on 4 vCPUs (AMD EPYC).", "Together these used 17 vCPU-minutes."]}}